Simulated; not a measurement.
{"formula": "Ca3YPt8", "space_group": "R3m", "property": "electric field gradients and quadrupole couplings", "method": {"name": "r²SCAN", "program": "dft", "known_error": "These runs use's own PAW data, which differ from the ground state's."}, "notes": ["The gradients are for atoms at rest. Vzz is the tensor's principal value of largest size. A coupling is the size of eQVzz/h, for the isotope's tabulated quadrupole moment Q (Stone, IAEA, INDC(NDS)-0833, 2021). A site's number counts its element's sites in the structure's order.", "Spin–orbit coupling is left out, which can move the gradients at and beside Pt. In our tests it moved some heavy elements' by next to nothing, and Bi's in Bi₂Se₃ by over half."], "caution": "Some of these results are doubtful; see the notes after them.", "structure": {"cell": {"a": 5.41, "c": 26.5}, "sites": [["Ca", "3a", 0, 0, 0], ["Ca", "3a", 0, 0, 0.1239], ["Ca", "3a", 0, 0, 0.4957], ["Y", "3a", 0, 0, 0.6217], ["Pt", "3a", 0, 0, 0.3105], ["Pt", "3a", 0, 0, 0.8104], ["Pt", "9b", 0.1657, 0.8343, 0.8946], ["Pt", "9b", 0.1674, 0.8326, 0.3928]], "relaxed_in": "r²SCAN", "starting_structure": "a calculated one from the Alexandria database"}, "values": {"sites": {"Ca1": {"Vzz_1e21_V_per_m2": 0.42, "asymmetry": 0.0, "isotope": "43Ca", "quadrupole_coupling_size_MHz": 0.41, "highest_NQR_line_MHz": 0.088}, "Ca2": {"Vzz_1e21_V_per_m2": -0.1, "asymmetry": 0.0, "isotope": "43Ca", "quadrupole_coupling_size_MHz": 0.094, "highest_NQR_line_MHz": 0.02}, "Ca3": {"Vzz_1e21_V_per_m2": -0.41, "asymmetry": 0.0, "isotope": "43Ca", "quadrupole_coupling_size_MHz": 0.408, "highest_NQR_line_MHz": 0.087}, "Y": {"Vzz_1e21_V_per_m2": 0.27, "asymmetry": 0.0}, "Pt1": {"Vzz_1e21_V_per_m2": -23.3, "asymmetry": 0.0, "Vzz_axis": "along c"}, "Pt2": {"Vzz_1e21_V_per_m2": -25.8, "asymmetry": 0.0, "Vzz_axis": "along c"}, "Pt3": {"Vzz_1e21_V_per_m2": -24.5, "asymmetry": 0.12, "Vzz_axis": "at 35° to its shortest bond (to Pt)"}, "Pt4": {"Vzz_1e21_V_per_m2": -24.6, "asymmetry": 0.07, "Vzz_axis": "at 34° to its shortest bond (to Pt)"}}}, "ground_state": {"method": "r²SCAN", "program": "dft", "energy_above_hull_meV_per_atom": 14, "magnetic_order": "none"}, "notes_on_the_results": {"notes": ["By Löwdin's projections in the DFT code, Pt2's d orbitals hold 9.04 electrons, and dxy + dx²−y² − (dxz + dyz)/2 − dz² is +0.15, with z along the axis of Vzz; Pt3's d orbitals hold 9.01 electrons, and dxy + dx²−y² − (dxz + dyz)/2 − dz² is +0.13, with z along the axis of Vzz; Pt4's d orbitals hold 9.03 electrons, and dxy + dx²−y² − (dxz + dyz)/2 − dz² is +0.15, with z along the axis of Vzz. These counts move charge from anions to cations, so they compare only between sites with like neighbours, and to about 0.03 electron. A positive imbalance makes Vzz more positive, but uneven p orbitals, which aren't counted, often outweigh it.", "The gradient at Pt1, Pt2, Pt3 and Pt4 is what is left of large parts that cancel.", "At Ca1, Ca2, Ca3 and Y, a coarser mesh of k-points may change the gradient by up to a quarter, or by 0.04 × 10²¹ V/m² where it is small.", "We haven't compared a gradient at Pt1, Pt2, Pt3 and Pt4 with measurement, so the known error doesn't cover it."]}, "run_times": {"this_property": ["r²SCAN single point with electric field gradients (12 atoms, 864 k-points): 2.4 min on 4 vCPUs (Intel Xeon).", "r²SCAN single point with electric field gradients on a coarser k-mesh as a check (12 atoms, 500 k-points): 1.9 min on 4 vCPUs (Intel Xeon).", "r²SCAN single point (12 atoms, 500 k-points): 1.7 min on 4 vCPUs (Intel Xeon).", "Together these used 24 vCPU-minutes."]}}